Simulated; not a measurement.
{"formula": "ZrRh5In4", "space_group": "P4/mmm", "property": "orbital make-up of the electronic states", "method": {"name": "r²SCAN, with Löwdin's projections of the states", "program": "our DFT code", "known_error": "In our tests on 61 crystals, our DFT code and VASP agreed within 0.05 eV on a centre and 1 point on a share nine times in ten, but another choice of orbitals often changes a share by 10 to 60% of itself, and typically moves a centre by 0.1 eV, or by 0.3 for an early metal's d and 0.7 for a metal's p."}, "notes": ["Our DFT code projects the states on free atoms' orbitals, made orthogonal by Löwdin's method, and our own script averages over energy, so counts and shares are approximate.", "A shell's centre is the mean energy of the middle 80% of its filled states, over all its element's atoms, and its marks are the means around their 10% and 90% points. Its count includes its share of the bonds, so a formally empty shell has one too.", "Energies are from the Fermi level, and states are counted down to −12 eV, or −17 for Zr 4d, In 5s and In 5p. A shell may have gaps between its marks, so its centre is a mean and needn't be a level. Weight in a distant band can pull a mark far out, and the centre too.", "Densities of states are of both spins, and are converged to about 5%, except beside narrow peaks and in dips. Those at the Fermi level are averaged over about 0.1 eV, so beside a steep edge they take in its tail.", "The rest of the states lies in shells that aren't named, such as most elements' outer s, or in no orbital, as between the atoms. Most metals' empty p shells aren't projected on, so their neighbours' counts and shares take in part of that weight.", "These states are calculated without spin–orbit coupling, which would split In 5p."], "values": {"filled_shells": {"Zr 4d": {"electrons_per_atom": 2.8, "centre_eV": -3.33, "lower_mark_eV": -4.9, "upper_mark_eV": -1.0}, "Rh 4d": {"electrons_per_atom": 8.5, "centre_eV": -2.7, "lower_mark_eV": -4.5, "upper_mark_eV": -1.3}, "In 5s": {"electrons_per_atom": 1.0, "centre_eV": -6.97, "lower_mark_eV": -9.1, "upper_mark_eV": -4.0}, "In 5p": {"electrons_per_atom": 2.0, "centre_eV": -4.13, "lower_mark_eV": -7.7, "upper_mark_eV": -1.4}}, "states_at_the_fermi_level_per_eV_per_atom": 0.48, "mean_states_per_eV_per_atom_in_ranges_from_the_fermi_level": {"−1.5 to 0 eV": 0.48, "−0.3 to 0 eV": 0.43, "0 to 0.3 eV": 0.45, "0 to 1.5 eV": 0.56}, "shares_at_the_fermi_level_percent": {"Rh 4d": 65, "In 5p": 19, "Zr 4d": 6, "In 5s": 3, "the rest": 7}, "states_at_the_fermi_level_per_eV_per_atom_of_its_element": {"Zr 4d": 0.29, "Rh 4d": 0.63, "In 5s": 0.035, "In 5p": 0.22}}, "structure": {"cell": {"a": 3.274, "c": 15.609}, "sites": [["Zr", "1a", 0, 0, 0], ["Rh", "1d", 0.5, 0.5, 0.5], ["Rh", "2h", 0.5, 0.5, 0.0978], ["Rh", "2h", 0.5, 0.5, 0.3003], ["In", "2g", 0, 0, 0.2022], ["In", "2g", 0, 0, 0.4003]], "relaxed_in": "r²SCAN", "starting_structure": "a calculated one from the Alexandria database"}, "ground_state": {"method": "r²SCAN", "program": "our DFT code", "energy_above_hull_meV_per_atom": 44, "magnetic_order": "none"}, "notes_on_the_results": {"notes": ["Within 1.5 eV of the Fermi level the density of states, per eV and atom and averaged over about 0.1 eV, is highest (1.48) at the lower end of that range. Within 1.5 eV of the Fermi level it is lowest (0.28) at −0.40 eV."]}, "run_times": {"this_property": ["Our DFT code, r²SCAN single point with density of states (10 atoms, 363 k-points, 2,000-point k-mesh for the density of states): 18 s on 16 vCPUs (AMD EPYC)."]}}